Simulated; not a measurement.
{"material": "Sr₀.₅Ca₀.₅TiO₃/KNbO₃ on YScO₃(001)", "family": "junctions of perovskite oxides", "design": {"substrate": "YScO3", "face": "001", "first": "Sr0.5Ca0.5TiO3", "second": "KNbO3"}, "junction": "Sr₀.₅Ca₀.₅TiO₃/KNbO₃ on YScO₃(001)", "structure": "perovskite", "substrate": "YScO₃", "face": "(001)", "method": {"program": "dft", "version": "0.2.0 for most permittivities and relaxations of superlattices", "settings": "PAW at 520 eV. Each layer is relaxed in r²SCAN as a strained bulk crystal. Its band edges are those of a dielectric-dependent hybrid, which is PBE0 with its share of exact exchange set once to the inverse of the layer's electronic permittivity in r²SCAN. r²SCAN adds the shifts from a finer k-mesh and from spin–orbit coupling. The potentials at the atoms of an r²SCAN superlattice line up the two layers, whose middles are held while the interfaces relax, and the barriers are the mean of its two interfaces'."}, "check_against_measurements": {"summary": "The barrier for holes was compared with five measured junctions (Schafranek et al., 2011; Treske et al., 2015; Baniecki et al., 2017; Kim et al., 2019; Hoffmann et al., 2026), which are too few for a verdict. Two of the five are photoemission values that their authors think 0.3 and 0.4 eV too small, and two more junctions were left out since laboratories disagree. Its mean error was 0.58 eV in a value, more than the measured values' mean size of 0.34 eV, and 0.43 eV in a change between two junctions, which beats predicting no change (0.73 eV) only through one of the five. Two barriers calculated as 1.1 eV were measured as 0.16 and 0.30 eV, and one calculated as −0.54 eV as 0.15 eV. HSE06, which hadn't been chosen beforehand, did better on the same five, with 0.37 eV in a value and 0.16 eV in a change. The barrier for electrons did worse than predicting no change, with a mean error of 1.2 eV on six junctions, whose values were derived from valence offsets and gaps, or from tunnelling fits that their authors call underestimates (Kim et al., 2017 and 2019; Cho et al., 2021). Alloys and the gaps are unchecked.", "properties": {"barrier for holes": {"bar": "missed, with too few cases, an error in a change of 0.43 eV, against a bar of 0.35 and 0.73 for predicting no change, and an error in a value of 0.58 eV, against a bar of 0.17", "least_change_taken_as_resolved": "0.75 eV"}}, "failed": {"barrier for electrons": "an error in a change of 0.83 eV, against a bar of 0.13 and 0.27 for predicting no change"}}, "warnings": "An alloy is one small ordered cell, the interfaces are undoped, and the atoms don't vibrate. Whether a layer could be grown, or would relax its strain, separate or take another structure, is untested. Each bulk layer keeps a centre of inversion, so a ferroelectric is calculated unpolarised. The superlattice's free planes can polarise. In five junctions with a titanate, barring their moves in the plane changed the r²SCAN line-up by up to 0.05 eV. Relaxed in the DFT code's r²SCAN, eleven alloys' lattice constants lay from 0.1% below to 0.8% above the interpolated ones, so an alloy's strains can be out by that much. Two B cations in equal amounts are in rock-salt order, whose gap may be far from a random alloy's. The layers share an AO plane at one interface and a BO₂ plane at the other, and the barriers are the mean of the two. Those planes leave no charge even where the cations' valences differ, so any electron gas is left out.", "definitions": "The barrier for electrons is the second layer's conduction edge less the first's, and that for holes is the first's valence edge less the second's. Of the four methods, the last is the result, and the only one that the check against measurements speaks of. The substrate only sets the lattice in the plane. Strain is positive under tension, against a lattice that in an alloy is interpolated linearly between calculated ones.", "barriers_from_the_first_layer_into_the_second_eV": {"r²SCAN": {"electrons": -0.606, "holes": 0.11}, "HSE06": {"electrons": -0.824, "holes": 0.127}, "dielectric-dependent hybrid": {"electrons": -0.757, "holes": 0.121}, "that hybrid with spin–orbit coupling": {"electrons": -0.789, "holes": 0.114}}, "calculated_alignment": "staggered (type II)", "layers": [{"material": "Sr₀.₅Ca₀.₅TiO₃", "is_an_ordered_model_of_an_alloy": true, "strains_along_the_cell_vectors_in_the_plane_percent": [2.05, 2.05], "principal_strains_in_the_plane_percent": [2.05, 2.05], "strain_along_the_growth_percent": -1.17, "mean_bonds_A": {"Ti–O": 1.973}, "mean_B_O_B_angles_degrees": {"in the plane": 164.5, "across the plane": 159.8}, "electronic_permittivity_r2scan": 5.7, "share_of_exact_exchange": 0.175, "orbitals_of_the_edges_r2scan": {"valence": {"O 2p": 0.996}, "conduction": {"O 2p": 0.021, "Ti 3d": 0.979}}, "gap_eV": {"r²SCAN": 2.478, "HSE06": 3.568, "dielectric-dependent hybrid": 3.626, "that hybrid with spin–orbit coupling": 3.62}, "structure_before_relaxing_A": {"symbols": ["O", "O", "O", "O", "O", "O", "O", "O", "O", "O", "O", "O", "Ti", "Ti", "Ti", "Ti", "Sr", "Ca", "Sr", "Ca"], "cell": [[5.574, 0.0, 0.0], [0.0, 5.574, 0.0], [0.0, 0.0, 7.63149]], "positions": [[1.25415, 1.53285, -0.190773], [4.04115, 1.25415, 0.190773], [1.53285, 4.31985, -0.190773], [4.31985, 4.04115, 0.190773], [0.27872, 0.0, 1.907872], [2.50828, 2.787, 1.907872], [1.25415, 1.53285, 4.006518], [4.04115, 1.25415, 3.624972], [1.53285, 4.31985, 4.006518], [4.31985, 4.04115, 3.624972], [-0.27872, 0.0, 5.723617], [3.06572, 2.787, 5.723617], [0.0, 0.0, 0.0], [2.787, 2.787, 0.0], [0.0, 0.0, 3.815745], [2.787, 2.787, 3.815745], [2.787, 0.0, 1.907872], [0.0, 2.787, 1.907872], [2.787, 0.0, 5.723617], [0.0, 2.787, 5.723617]]}, "structure_after_relaxing_A": {"symbols": ["O", "O", "O", "O", "O", "O", "O", "O", "O", "O", "O", "O", "Ti", "Ti", "Ti", "Ti", "Sr", "Ca", "Sr", "Ca"], "cell": [[5.574, 0.0, 0.0], [0.0, 5.574, 0.0], [0.0, 0.0, 7.634737]], "positions": [[1.264281, 1.52438, 7.333453], [4.078421, 1.290235, 0.110924], [1.495579, 4.283765, 7.523813], [4.309719, 4.04962, 0.301284], [0.260252, 0.201459, 1.908684], [2.4528, 2.67897, 1.908684], [1.264281, 1.52438, 4.118652], [4.078421, 1.290235, 3.706445], [1.495579, 4.283765, 3.928292], [4.309719, 4.04962, 3.516084], [5.313748, -0.201459, 5.726052], [3.1212, 2.89503, 5.726052], [0.0, 0.0, -0.0], [2.787, 2.787, -0.0], [0.0, 0.0, 3.817368], [2.787, 2.787, 3.817368], [2.805551, -0.062404, 1.908684], [0.004254, 2.674859, 1.908684], [2.768449, 0.062404, 5.726052], [-0.004254, 2.899141, 5.726052]]}}, {"material": "KNbO₃", "is_an_ordered_model_of_an_alloy": false, "strains_along_the_cell_vectors_in_the_plane_percent": [-1.38, -1.38], "principal_strains_in_the_plane_percent": [-1.38, -1.38], "strain_along_the_growth_percent": 0.54, "mean_bonds_A": {"Nb–O": 1.983}, "mean_B_O_B_angles_degrees": {"in the plane": 179.9, "across the plane": 179.9}, "electronic_permittivity_r2scan": 5.67, "share_of_exact_exchange": 0.176, "orbitals_of_the_edges_r2scan": {"valence": {"O 2p": 1.0}, "conduction": {"Nb 4d": 1.0}}, "gap_eV": {"r²SCAN": 1.983, "HSE06": 2.87, "dielectric-dependent hybrid": 2.99, "that hybrid with spin–orbit coupling": 2.945}, "structure_before_relaxing_A": {"symbols": ["O", "O", "O", "O", "O", "O", "O", "O", "O", "O", "O", "O", "Nb", "Nb", "Nb", "Nb", "K", "K", "K", "K"], "cell": [[5.574, 0.0, 0.0], [0.0, 5.574, 0.0], [0.0, 0.0, 8.058915]], "positions": [[1.25415, 1.53285, -0.201501], [4.04115, 1.25415, 0.201501], [1.53285, 4.31985, -0.201501], [4.31985, 4.04115, 0.201501], [0.27866, 0.0, 2.014729], [2.50834, 2.787, 2.014729], [1.25415, 1.53285, 4.230959], [4.04115, 1.25415, 3.827956], [1.53285, 4.31985, 4.230959], [4.31985, 4.04115, 3.827956], [-0.27866, 0.0, 6.044186], [3.06566, 2.787, 6.044186], [0.0, 0.0, 0.0], [2.787, 2.787, 0.0], [0.0, 0.0, 4.029458], [2.787, 2.787, 4.029458], [2.787, 0.0, 2.014729], [0.0, 2.787, 2.014729], [2.787, 0.0, 6.044186], [0.0, 2.787, 6.044186]]}, "structure_after_relaxing_A": {"symbols": ["O", "O", "O", "O", "O", "O", "O", "O", "O", "O", "O", "O", "Nb", "Nb", "Nb", "Nb", "K", "K", "K", "K"], "cell": [[5.574, 0.0, 0.0], [0.0, 5.574, 0.0], [0.0, 0.0, 8.035135]], "positions": [[1.392372, 1.394614, 8.034291], [4.179372, 1.392386, 0.000845], [1.394628, 4.181614, 8.034291], [4.181628, 4.179386, 0.000845], [0.000935, 0.000122, 2.008784], [2.786065, 2.787122, 2.008784], [1.392372, 1.394614, 4.018413], [4.179372, 1.392386, 4.016723], [1.394628, 4.181614, 4.018413], [4.181628, 4.179386, 4.016723], [5.573065, -0.000122, 6.026352], [2.787935, 2.786878, 6.026352], [-0.0, 0.0, 0.0], [2.787, 2.787, 0.0], [-0.0, 0.0, 4.017568], [2.787, 2.787, 4.017568], [2.786974, -5.4e-05, 2.008784], [2.6e-05, 2.786946, 2.008784], [2.787026, 5.4e-05, 6.026352], [-2.6e-05, 2.787054, 6.026352]]}}], "superlattice": {"thicknesses_A": {"KNbO₃": 22.1, "Sr₀.₅Ca₀.₅TiO₃": 24.8}, "atoms_held": [1, 3, 6, 8, 11, 14, 17, 20, 23, 26, 29, 31, 34, 36, 39, 42, 45, 48, 51, 53, 56, 59, 63, 66, 70, 73, 76, 79, 82, 85, 89, 92, 95, 98, 102, 105, 108, 111, 115, 118], "structure_before_relaxing_A": {"symbols": ["O", "O", "O", "O", "O", "O", "O", "O", "O", "O", "O", "O", "O", "O", "O", "O", "O", "O", "O", "O", "O", "O", "O", "O", "O", "O", "O", "O", "O", "O", "O", "O", "O", "Nb", "Nb", "Nb", "Nb", "Nb", "Nb", "Nb", "Nb", "Nb", "Nb", "Nb", "K", "K", "K", "K", "K", "K", "K", "K", "K", "K", "K", "O", "O", "O", "O", "O", "O", "O", "O", "O", "O", "O", "O", "O", "O", "O", "O", "O", "O", "O", "O", "O", "O", "O", "O", "O", "O", "O", "O", "O", "O", "O", "O", "O", "O", "O", "O", "O", "O", "O", "Ti", "Ti", "Ti", "Ti", "Ti", "Ti", "Ti", "Ti", "Ti", "Ti", "Ti", "Ti", "Ti", "Sr", "Sr", "Sr", "Ca", "Ca", "Ca", "Sr", "Sr", "Sr", "Sr", "Ca", "Ca", "Ca"], "cell": [[5.574, 0.0, 0.0], [0.0, 5.574, 0.0], [0.0, 0.0, 46.909516]], "positions": [[1.392372, 1.394614, 46.908672], [1.392372, 1.394614, 8.034291], [1.392372, 1.394614, 16.069426], [4.179372, 1.392386, 8.03598], [4.179372, 1.392386, 16.071115], [1.394628, 4.181614, 46.908672], [1.394628, 4.181614, 8.034291], [1.394628, 4.181614, 16.069426], [4.181628, 4.179386, 8.03598], [4.181628, 4.179386, 16.071115], [0.000935, 0.000122, 2.008784], [0.000935, 0.000122, 10.043919], [0.000935, 0.000122, 18.079054], [2.786065, 2.787122, 2.008784], [2.786065, 2.787122, 10.043919], [2.786065, 2.787122, 18.079054], [1.392372, 1.394614, 4.018413], [1.392372, 1.394614, 12.053548], [1.392372, 1.394614, 20.088683], [4.179372, 1.392386, 4.016723], [4.179372, 1.392386, 12.051858], [4.179372, 1.392386, 20.086993], [1.394628, 4.181614, 4.018413], [1.394628, 4.181614, 12.053548], [1.394628, 4.181614, 20.088683], [4.181628, 4.179386, 4.016723], [4.181628, 4.179386, 12.051858], [4.181628, 4.179386, 20.086993], [5.573065, 5.573878, 6.026352], [5.573065, 5.573878, 14.061487], [2.787935, 2.786878, 6.026352], [2.787935, 2.786878, 14.061487], [2.787935, 2.786878, 22.096622], [-0.0, -0.0, -0.0], [-0.0, -0.0, 8.035135], [-0.0, -0.0, 16.07027], [2.787, 2.787, 8.035135], [2.787, 2.787, 16.07027], [-0.0, -0.0, 4.017568], [-0.0, -0.0, 12.052703], [-0.0, -0.0, 20.087838], [2.787, 2.787, 4.017568], [2.787, 2.787, 12.052703], [2.787, 2.787, 20.087838], [2.786974, 5.573946, 2.008784], [2.786974, 5.573946, 10.043919], [2.786974, 5.573946, 18.079054], [2.6e-05, 2.786946, 2.008784], [2.6e-05, 2.786946, 10.043919], [2.6e-05, 2.786946, 18.079054], [2.787026, 5.4e-05, 6.026352], [2.787026, 5.4e-05, 14.061487], [5.573974, 2.787054, 6.026352], [5.573974, 2.787054, 14.061487], [5.573974, 2.787054, 22.096622], [1.264281, 1.52438, 23.704022], [1.264281, 1.52438, 31.338759], [1.264281, 1.52438, 38.973496], [4.078421, 1.290235, 24.11623], [4.078421, 1.290235, 31.750967], [4.078421, 1.290235, 39.385704], [4.078421, 1.290235, 0.110924], [1.495579, 4.283765, 23.894382], [1.495579, 4.283765, 31.529119], [1.495579, 4.283765, 39.163856], [4.309719, 4.04962, 24.30659], [4.309719, 4.04962, 31.941327], [4.309719, 4.04962, 39.576064], [4.309719, 4.04962, 0.301284], [0.260252, 0.201459, 25.91399], [0.260252, 0.201459, 33.548727], [0.260252, 0.201459, 41.183464], [2.4528, 2.67897, 25.91399], [2.4528, 2.67897, 33.548727], [2.4528, 2.67897, 41.183464], [1.264281, 1.52438, 28.123958], [1.264281, 1.52438, 35.758695], [1.264281, 1.52438, 43.393432], [4.078421, 1.290235, 27.711751], [4.078421, 1.290235, 35.346488], [4.078421, 1.290235, 42.981225], [1.495579, 4.283765, 27.933598], [1.495579, 4.283765, 35.568335], [1.495579, 4.283765, 43.203072], [4.309719, 4.04962, 27.52139], [4.309719, 4.04962, 35.156127], [4.309719, 4.04962, 42.790864], [5.313748, 5.372541, 22.096621], [5.313748, 5.372541, 29.731358], [5.313748, 5.372541, 37.366095], [5.313748, 5.372541, 45.000832], [3.1212, 2.89503, 29.731358], [3.1212, 2.89503, 37.366095], [3.1212, 2.89503, 45.000832], [-0.0, -0.0, 24.005306], [-0.0, -0.0, 31.640043], [-0.0, -0.0, 39.27478], [2.787, 2.787, 24.005306], [2.787, 2.787, 31.640043], [2.787, 2.787, 39.27478], [2.787, 2.787, 0.0], [-0.0, -0.0, 27.822674], [-0.0, -0.0, 35.457411], [-0.0, -0.0, 43.092148], [2.787, 2.787, 27.822674], [2.787, 2.787, 35.457411], [2.787, 2.787, 43.092148], [2.805551, 5.511596, 25.91399], [2.805551, 5.511596, 33.548727], [2.805551, 5.511596, 41.183464], [0.004254, 2.674859, 25.91399], [0.004254, 2.674859, 33.548727], [0.004254, 2.674859, 41.183464], [2.768449, 0.062404, 22.096621], [2.768449, 0.062404, 29.731358], [2.768449, 0.062404, 37.366095], [2.768449, 0.062404, 45.000832], [5.569746, 2.899141, 29.731358], [5.569746, 2.899141, 37.366095], [5.569746, 2.899141, 45.000832]]}, "structure_after_relaxing_A": {"symbols": ["O", "O", "O", "O", "O", "O", "O", "O", "O", "O", "O", "O", "O", "O", "O", "O", "O", "O", "O", "O", "O", "O", "O", "O", "O", "O", "O", "O", "O", "O", "O", "O", "O", "Nb", "Nb", "Nb", "Nb", "Nb", "Nb", "Nb", "Nb", "Nb", "Nb", "Nb", "K", "K", "K", "K", "K", "K", "K", "K", "K", "K", "K", "O", "O", "O", "O", "O", "O", "O", "O", "O", "O", "O", "O", "O", "O", "O", "O", "O", "O", "O", "O", "O", "O", "O", "O", "O", "O", "O", "O", "O", "O", "O", "O", "O", "O", "O", "O", "O", "O", "O", "Ti", "Ti", "Ti", "Ti", "Ti", "Ti", "Ti", "Ti", "Ti", "Ti", "Ti", "Ti", "Ti", "Sr", "Sr", "Sr", "Ca", "Ca", "Ca", "Sr", "Sr", "Sr", "Sr", "Ca", "Ca", "Ca"], "cell": [[5.574, 0.0, 0.0], [0.0, 5.574, 0.0], [0.0, 0.0, 46.909516]], "positions": [[1.382447, 1.380967, 46.703053], [1.392372, 1.394614, 8.034291], [1.392591, 1.391797, 16.051894], [4.179372, 1.392386, 8.03598], [4.181061, 1.392221, 16.069153], [1.367436, 4.12105, 46.795142], [1.394628, 4.181614, 8.034291], [1.392728, 4.178609, 16.061706], [4.181628, 4.179386, 8.03598], [4.180749, 4.178384, 16.078124], [0.061601, 0.030133, 2.007163], [0.000935, 0.000122, 10.043919], [0.024831, 0.011763, 18.068726], [2.734524, 2.758096, 2.025603], [2.786065, 2.787122, 10.043919], [2.759011, 2.767866, 18.066149], [1.389348, 1.400779, 4.051429], [1.392372, 1.394614, 12.053548], [1.423651, 1.351125, 20.162686], [4.191368, 1.402797, 4.009841], [4.179372, 1.392386, 12.051858], [4.159613, 1.360471, 20.075322], [1.396485, 4.198418, 4.028821], [1.394628, 4.181614, 12.053548], [1.408484, 4.183747, 20.114635], [4.184934, 4.196769, 3.991624], [4.181628, 4.179386, 12.051858], [4.169498, 4.181092, 20.022976], [5.564188, 5.571119, 6.027194], [5.573065, 5.573878, 14.061487], [2.795519, 2.79319, 6.037341], [2.787935, 2.786878, 14.061487], [2.869358, 2.854306, 22.02828], [-0.008877, 0.071009, 0.07399], [0.0, 0.0, 8.035135], [0.002717, -0.001621, 16.063777], [2.787, 2.787, 8.035135], [2.7861, 2.783036, 16.064765], [-0.006309, -0.007488, 4.065857], [0.0, 0.0, 12.052703], [0.00571, -0.008769, 20.082117], [2.772994, 2.77558, 3.976822], [2.787, 2.787, 12.052703], [2.803951, 2.781382, 20.082543], [2.789281, 5.593511, 2.014991], [2.786974, 5.573946, 10.043919], [2.788912, 5.568121, 18.053246], [-0.005066, 2.811726, 2.007954], [2.6e-05, 2.786946, 10.043919], [0.001559, 2.783516, 18.065716], [2.786452, 7.2e-05, 6.03153], [2.787026, 5.4e-05, 14.061487], [5.571778, 2.787366, 6.031001], [5.573974, 2.787054, 14.061487], [5.581763, 2.757088, 22.121338], [1.472655, 1.351558, 23.853014], [1.264281, 1.52438, 31.338759], [1.198852, 1.529172, 38.969345], [4.193963, 1.425241, 24.122357], [4.078421, 1.290235, 31.750967], [4.013062, 1.252534, 39.373838], [4.182029, 1.396105, -0.033714], [1.41112, 4.205296, 24.003759], [1.495579, 4.283765, 31.529119], [1.489352, 4.313298, 39.172265], [4.205516, 4.206513, 24.210131], [4.309719, 4.04962, 31.941327], [4.31169, 3.988867, 39.582856], [4.145408, 4.17248, 0.112069], [0.21253, 0.182152, 25.929349], [0.260252, 0.201459, 33.548727], [0.229049, 0.230958, 41.180995], [2.490474, 2.672676, 25.93266], [2.4528, 2.67897, 33.548727], [2.448921, 2.682917, 41.181511], [1.200097, 1.522586, 28.126675], [1.264281, 1.52438, 35.758695], [1.216116, 1.60705, 43.388804], [4.034299, 1.211828, 27.751182], [4.078421, 1.290235, 35.346488], [4.010278, 1.266617, 43.017748], [1.549532, 4.289964, 27.940245], [1.495579, 4.283765, 35.568335], [1.546377, 4.3651, 43.152904], [4.343404, 3.96084, 27.519589], [4.309719, 4.04962, 35.156127], [4.385635, 4.025752, 42.811236], [5.463451, 5.530824, 22.03357], [5.311663, 5.343428, 29.737231], [5.313748, 5.372541, 37.366095], [5.379215, 5.380244, 44.986434], [3.122601, 2.878983, 29.739355], [3.1212, 2.89503, 37.366095], [3.045054, 2.903273, 45.000242], [0.028203, -0.108891, 24.046598], [0.0, 0.0, 31.640043], [0.100109, 0.018001, 39.250204], [2.778973, 2.660938, 24.040932], [2.787, 2.787, 31.640043], [2.901541, 2.771995, 39.294549], [2.799388, 2.890279, 0.038412], [0.005112, 0.116891, 27.852771], [0.0, 0.0, 35.457411], [0.015081, -0.122989, 43.060588], [2.84502, 2.892018, 27.828177], [2.787, 2.787, 35.457411], [2.743366, 2.666852, 43.108446], [2.796881, 5.53595, 25.910049], [2.805551, 5.511596, 33.548727], [2.840609, 5.45377, 41.184032], [0.042769, 2.696183, 25.854308], [0.004254, 2.674859, 33.548727], [0.048454, 2.632947, 41.190008], [2.808472, -0.056402, 22.156223], [2.768266, 0.099693, 29.744761], [2.768449, 0.062404, 37.366095], [2.784676, 0.012259, 45.01162], [5.589782, 2.948304, 29.733484], [5.569746, 2.899141, 37.366095], [5.496189, 2.861134, 45.017945]]}}, "run_times": ["r²SCAN relaxation of a strained layer in the DFT code, 4 runs (20 atoms): 29 to 47 s each on 16 vCPUs (AMD EPYC, Intel Xeon).", "r²SCAN bands and permittivity of a strained layer in the DFT code, 2 runs (20 atoms): 79 to 80 s each on 16 vCPUs (AMD EPYC).", "r²SCAN, HSE06, dielectric-dependent hybrid and spin–orbit levels of a strained layer in the DFT code, 2 runs (20 atoms): 86 to 124 s each on 16 vCPUs (AMD EPYC).", "r²SCAN relaxation of the superlattice (120 atoms): 376 s on 16 vCPUs (Intel Xeon)."]}